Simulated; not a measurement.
{"title": "Ligand's removal by adsorbed hydrogen, on bare W(110): first HCl dissociates at a bond to H; and in this step the two parts join again and leave", "sort": "ligand's removal by adsorbed hydrogen", "process": "Steps of this sort occur in the reducing step of a metal's deposition. These molecules and this surface are one of many combinations that were calculated for comparison, and need not be a working process.", "equation": "Cl* + H* → HCl", "notation": "A star marks what is bound to the surface.", "surface": "bare W(110), carrying the product of HCl → Cl* + H*", "molecules": ["HCl, hydrogen chloride"], "series": [{"series": "on several surfaces: first HCl dissociates at a bond to H; and in this step the two parts join again and leave", "what_changes": "the surface", "here": "bare W(110)"}, {"series": "on bare W(110): first HL dissociates at a bond to H; and in this step the two parts join again and leave", "what_changes": "the ligand L", "here": "Cl"}], "method": {"slab": "The slab was cut from the bulk crystal, with 4 atomic layers. The lowest 2 are held at the bulk's places. The cell has r²SCAN+rVV10's own lattice constants. For this record DFT relaxed all but the 32 held atoms of the slab's 66 (W₆₄HCl), in a periodic cell of 10.95 by 10.95 Å at 109° (1.13 nm²) that is 22.5 Å high.", "dft": "Plane-wave PAW DFT in our DFT code, with a cutoff of 510 eV (around which the plane waves fade out), a 3×3 mesh of k-points centred on Γ, Gaussian smearing of 0.2 eV and a dipole correction. Each gas is one molecule in a box, at the same cutoff. Structures were converged on r²SCAN+rVV10's own forces, to 0.03 eV/Å unless a doubt says otherwise, by our optimiser, in which a learned potential only chooses the next point. Each energy is then a single point with a search for lower electronic states, magnetic ones included. The values in rev-vdW-DF2 and RPBE are such single points on r²SCAN+rVV10's structures, and not those methods' own minima or saddles. RPBE has no dispersion term, so can put a state that dispersion binds, as it does a large adsorbed molecule, far too high. The values on a finer k-mesh are single points on the same structures. VASP 6.6.1 repeated r²SCAN+rVV10's single points, with its own PAW datasets and a cutoff of 600 eV.", "search": "Paths were searched with the potential PET-MAD (PET-MAD-S 1.6, learned from r²SCAN without spin), with D3(BJ) added. From 1 choice of reacting atoms it relaxed 160 poses with the bonds half made, tried to climb from 1 of them to saddles, and drove the bonds from 20 other starts, and found 20 paths, repeats included. A second learned potential made 116 further searches for saddles. The path that is given began as the second potential's proposal. 3 of the lowest paths were then tried in DFT. The record gives one that runs downhill from the gas if there is one, and otherwise the lowest, preferring those without side reactions. Each saddle has a negative curvature in DFT, and was followed down on both sides. A lower path, or another reaction altogether, may exist.", "zero_point_terms": "They are harmonic, from the vibrations of 7 atoms at and around the reacting bonds, with all the others held. Each is for r²SCAN+rVV10's own states, and needn't suit a method whose value is between others.", "warnings": "The optimiser's points go through the program's interface for dynamics, which can warn of a trajectory's energy whenever the search jumps to an unrelated structure. A real change of electronic state at a given structure shows against its single point, and is then listed as a doubt."}, "known_errors": ["Too few measurements were found to check this sort of step. Against the barrier to H₂'s desorption from Cu(111), derived from experiments, r²SCAN+rVV10 was 0.10 eV too high (11% of its size). On the same structures the error was 0.01 eV (1%) in rev-vdW-DF2, 0.01 eV (1%) in RPBE.", "In 97 random steps of this kind, searched with one potential, a second search with twice the tries found a path more than 0.1 eV lower, or one with no barrier, in 16, where barriers averaged 0.9 eV. Three slower ones hadn't ended, and neither search can find a mechanism that wasn't among its routes.", "On our structures, mostly of non-metals, VASP's single points repeated 133 of r²SCAN+rVV10's barriers to 0.008 eV on average (1% of their mean size), and 159 reaction energies to 0.012 eV (1%). A finer k-mesh moved such values by under 0.01 eV on average (under 1%), and by 0.17 eV at most.", "Energies are electronic ones, extrapolated to no smearing, with no zero-point, thermal or entropy terms and no spin–orbit coupling. They hold for this slab and coverage, and the slab's size wasn't varied for this case."], "reacting_bonds": {"site_and_mechanism": "from neighbouring sites", "bonds_to_form": ["H66–Cl65"], "bonds_free_to_break_or_stay": ["H66–W51", "H66–W52", "H66–W56", "Cl65–W53", "Cl65–W56", "Cl65–W57"]}, "outcome": "One saddle was found on the path. The path's largest rise is from the surface before the step to the products apart.", "values": [{"quantity": "barrier", "definition": "The energy of the saddle less that of the surface before the step.", "eV": {"r²SCAN+rVV10": 2.63, "rev-vdW-DF2": 2.36, "RPBE": 2.15, "r²SCAN+rVV10 on a finer k-mesh": 2.56, "r²SCAN+rVV10 in VASP": 2.63}, "agreement": "The slab's 2 methods with dispersion span 0.27 eV, or 10% of r²SCAN+rVV10's value.", "zero_point_term_to_add_eV": {"r²SCAN+rVV10": -0.04}}, {"quantity": "reverse barrier", "definition": "The energy of the saddle less that of the path's end.", "eV": {"r²SCAN+rVV10": 0.02, "rev-vdW-DF2": 0.01, "RPBE": 0.01, "r²SCAN+rVV10 on a finer k-mesh": 0.02, "r²SCAN+rVV10 in VASP": 0.02}, "agreement": "The slab's 2 methods with dispersion span 0.01 eV.", "zero_point_term_to_add_eV": {"r²SCAN+rVV10": -0.04}}, {"quantity": "largest rise", "definition": "Each method's own largest rise from one state to a later one, between the reactants and the products, among the states that it calculated. In r²SCAN+rVV10 it's from the surface before the step to the products apart.", "eV": {"r²SCAN+rVV10": 3.04, "rev-vdW-DF2": 2.69, "RPBE": 2.15, "r²SCAN+rVV10 on a finer k-mesh": 2.97, "r²SCAN+rVV10 in VASP": 3.03}, "agreement": "The slab's 2 methods with dispersion span 0.35 eV, or 12% of r²SCAN+rVV10's value.", "zero_point_term_to_add_eV": {"r²SCAN+rVV10": -0.03}}, {"quantity": "reaction energy", "definition": "The energy of the products apart less that of the surface before the step. It's negative where the step releases energy. The surface after was relaxed from this path's end, and may not be in its lowest form.", "eV": {"r²SCAN+rVV10": 3.04, "rev-vdW-DF2": 2.69, "RPBE": 2.05, "r²SCAN+rVV10 on a finer k-mesh": 2.97, "r²SCAN+rVV10 in VASP": 3.03}, "agreement": "The slab's 2 methods with dispersion agree on the sign, and span 0.35 eV, or 12% of r²SCAN+rVV10's value. RPBE, without dispersion, has the same sign as r²SCAN+rVV10.", "zero_point_term_to_add_eV": {"r²SCAN+rVV10": -0.03}}, {"quantity": "reaction energy before anything leaves", "definition": "The energy of the path's end less that of the surface before the step.", "eV": {"r²SCAN+rVV10": 2.61, "rev-vdW-DF2": 2.35, "RPBE": 2.14, "r²SCAN+rVV10 on a finer k-mesh": 2.54, "r²SCAN+rVV10 in VASP": 2.61}, "agreement": "The slab's 2 methods with dispersion agree on the sign, and span 0.26 eV, or 10% of r²SCAN+rVV10's value. RPBE, without dispersion, has the same sign as r²SCAN+rVV10.", "zero_point_term_to_add_eV": {"r²SCAN+rVV10": 0.0}}, {"quantity": "desorption energy of what leaves", "definition": "The energy of the products apart less that of the path's end. It includes the surface's relaxation afterwards, and no barrier to it was searched for.", "eV": {"r²SCAN+rVV10": 0.43, "rev-vdW-DF2": 0.34, "RPBE": -0.09, "r²SCAN+rVV10 on a finer k-mesh": 0.43, "r²SCAN+rVV10 in VASP": 0.43}, "agreement": "The slab's 2 methods with dispersion agree on the sign, and span 0.09 eV, or 21% of r²SCAN+rVV10's value. RPBE, without dispersion, has the opposite sign to r²SCAN+rVV10.", "zero_point_term_to_add_eV": {"r²SCAN+rVV10": -0.04}}], "rate_constants": {"about": "log₁₀ of rates in s⁻¹ over one saddle at one site, by harmonic transition-state theory. Each takes its method's energies, and r²SCAN+rVV10's quantum vibrations of the atoms that the zero-point terms cover, with those under 50 cm⁻¹ raised to that. The spread is that of the methods with dispersion. It isn't the whole error, since tunnelling, other paths, anharmonic motion and the other atoms' entropy are left out. None is given where a barrier is too low for the theory, or from a molecule that the method binds by under 3kT. They haven't been checked against measurements, and aren't rates of growth or etching.", "tables": [{"of": "From the surface before the step over the saddle. The products lie above this saddle, so the whole step can be far slower.", "rates": [{"celsius": 100, "log10_per_second": {"r²SCAN+rVV10": -20.9, "rev-vdW-DF2": -17.2, "RPBE": -14.4}, "spread_in_decades": 3.7}, {"celsius": 200, "log10_per_second": {"r²SCAN+rVV10": -13.3, "rev-vdW-DF2": -10.4, "RPBE": -8.2}, "spread_in_decades": 2.9}, {"celsius": 300, "log10_per_second": {"r²SCAN+rVV10": -8.4, "rev-vdW-DF2": -6.0, "RPBE": -4.1}, "spread_in_decades": 2.4}, {"celsius": 400, "log10_per_second": {"r²SCAN+rVV10": -4.9, "rev-vdW-DF2": -2.8, "RPBE": -1.3}, "spread_in_decades": 2.1}]}]}, "notes": ["A separate search over sites and conformers found no product of this equation alone that lies more than 0.05 eV below this path's."], "states": {"about": "All of these are r²SCAN+rVV10's, unless a key names another method. An atom's number is its place in the cell, and a bonded neighbour is any atom within about 1.3 times the sum of the covalent radii, which at a saddle can be a mere contact. Energies count from the surface before the step, with any arriving gas far away. An imaginary wavenumber is from DFT's curvature along a direction that the optimiser's model gave, so its size is a lower limit. Stiff vibrations are the harmonic ones above 1300 cm⁻¹, of the atoms around the reacting bonds alone. Where a molecule has no bound empty level, its LUMO is a state of its box. A d band's centre is taken from 10 eV below the Fermi level to 5 eV above. The dipole is the whole cell's, and is positive where its positive end is on top.", "in_order": [{"state": "the surface before the step", "is": "a minimum", "energy_eV": 0.0, "lengths_Å": {"H66–Cl65": 3.29, "H66–W51": 2.04, "H66–W52": 1.92, "H66–W56": 2.03, "Cl65–W53": 2.48, "Cl65–W56": 2.59, "Cl65–W57": 2.57}, "bonded_neighbours_Å": {"W51": "H66 2.04, 10 W at 2.69 to 3.16", "W52": "H66 1.92, 10 W at 2.66 to 3.18", "W53": "Cl65 2.48, 10 W at 2.67 to 3.18", "W56": "H66 2.03, Cl65 2.59, 10 W at 2.71 to 3.18", "W57": "Cl65 2.57, 10 W at 2.69 to 3.18", "Cl65": "W53 2.48, W57 2.57, W56 2.59", "H66": "W52 1.92, W56 2.03, W51 2.04"}, "bader_charges_e": {"W51": 0.09, "W52": 0.14, "W53": 0.16, "W56": 0.24, "W57": 0.11, "Cl65": -0.63, "H66": -0.49}, "work_function_eV": 4.82, "d_band_centres_from_the_fermi_level_eV": {"W51": -0.36, "W52": -0.37, "W53": -0.31, "W56": -0.48, "W57": -0.33}, "dipole_e_Å": 0.16}, {"state": "the path's start", "is": "a minimum", "energy_eV": 0.0, "lengths_Å": {"H66–Cl65": 2.92, "H66–W51": 3.66, "H66–W52": 2.05, "H66–W56": 1.9, "Cl65–W53": 2.49, "Cl65–W56": 4.57, "Cl65–W57": 4.56}, "other_bonds_since_the_reactants": "W49–Cl65, W53–H66 and W54–Cl65 formed"}, {"state": "the saddle", "is": "a saddle", "energy_eV": 2.63, "lengths_Å": {"H66–Cl65": 1.31, "H66–W51": 4.63, "H66–W52": 3.11, "H66–W56": 3.19, "Cl65–W53": 2.71, "Cl65–W56": 3.86, "Cl65–W57": 3.94}, "angles_deg": {"W51–H66–Cl65": 154, "W52–H66–Cl65": 136, "W56–H66–Cl65": 111, "W53–Cl65–H66": 80, "W56–Cl65–H66": 50, "W57–Cl65–H66": 99}, "imaginary_wavenumber_per_cm": 314, "stiff_vibrations_per_cm": [2507], "bonded_neighbours_Å": {"W51": "10 W at 2.68 to 3.15", "W52": "10 W at 2.66 to 3.19", "W53": "Cl65 2.71, 10 W at 2.73 to 3.19", "W56": "10 W at 2.66 to 3.19", "W57": "10 W at 2.66 to 3.19", "Cl65": "H66 1.31, W53 2.71", "H66": "Cl65 1.31"}, "bader_charges_e": {"W51": -0.06, "W52": -0.11, "W53": 0.09, "W56": -0.07, "W57": -0.05, "Cl65": -0.35, "H66": 0.32}, "work_function_eV": 4.67, "dipole_e_Å": 0.25}, {"state": "the path's end", "is": "a minimum", "energy_eV": 2.61, "lengths_Å": {"H66–Cl65": 1.29, "H66–W51": 5.16, "H66–W52": 3.61, "H66–W56": 3.78, "Cl65–W53": 2.67, "Cl65–W56": 3.93, "Cl65–W57": 3.86}, "stiff_vibrations_per_cm": [2772], "bonded_neighbours_Å": {"W51": "10 W at 2.68 to 3.15", "W52": "10 W at 2.66 to 3.18", "W53": "Cl65 2.67, 10 W at 2.74 to 3.18", "W56": "10 W at 2.66 to 3.19", "W57": "10 W at 2.66 to 3.19", "Cl65": "H66 1.29, W53 2.67", "H66": "Cl65 1.29"}, "bader_charges_e": {"W51": -0.07, "W52": -0.1, "W53": 0.09, "W56": -0.07, "W57": -0.06, "Cl65": -0.32, "H66": 0.32}, "work_function_eV": 4.5, "dipole_e_Å": 0.36}, {"state": "the surface after the step", "is": "a minimum", "bonded_neighbours_Å": {"W51": "10 W at 2.68 to 3.16", "W52": "10 W at 2.68 to 3.16", "W53": "10 W at 2.68 to 3.16", "W56": "10 W at 2.68 to 3.16", "W57": "10 W at 2.68 to 3.16"}, "bader_charges_e": {"W51": -0.06, "W52": -0.06, "W53": -0.06, "W56": -0.06, "W57": -0.06}, "work_function_eV": 4.99, "dipole_e_Å": 0.06}, {"state": "the leaving gas", "is": "a molecule of HCl", "lengths_Å": {"H66–Cl65": 1.28}, "stiff_vibrations_per_cm": [2973], "bonded_neighbours_Å": {"Cl65": "H66 1.28", "H66": "Cl65 1.28"}, "bader_charges_e": {"Cl65": -0.29, "H66": 0.29}, "homo_lumo_gap_eV": {"r²SCAN+rVV10": 7.77}}]}, "structures": {"about": "Positions in Å of the reacting groups and the atoms that hold them, with the vacuum along +z. The slab is periodic in its plane, so two bonded atoms may be printed a cell apart. The minima and saddles are r²SCAN+rVV10's.", "the path's start": "W49 3.59 5.18 12.67; W51 5.48 0.00 12.64; W52 4.54 2.57 12.65; W53 6.44 5.15 12.69; W54 5.46 7.76 12.67; W56 7.31 2.57 12.65; W57 9.12 5.17 12.64; Cl65 5.10 6.08 14.58; H66 6.03 3.44 13.75", "the saddle": "W49 3.63 5.15 12.63; W51 5.48 0.00 12.65; W52 4.55 2.57 12.63; W53 6.39 5.17 12.71; W54 5.48 7.76 12.63; W56 7.29 2.56 12.63; W57 9.14 5.17 12.63; Cl65 6.36 5.06 15.42; H66 5.84 3.89 15.13", "the path's end": "W49 3.64 5.15 12.63; W51 5.48 0.00 12.65; W52 4.55 2.57 12.63; W53 6.39 5.16 12.72; W54 5.48 7.76 12.63; W56 7.30 2.56 12.63; W57 9.14 5.17 12.63; Cl65 6.44 5.22 15.39; H66 5.70 4.19 15.65"}, "run_times": ["search for the lowest product with the learned potential PET-MAD and D3(BJ), 2 runs (66 atoms): 58 to 144 s each on 16 vCPUs (AMD EPYC, Intel Xeon).", "first guesses at the step's saddles with the learned potential PET-MAD and D3(BJ), 2 runs (66 atoms): 122 to 123 s each on 16 vCPUs (AMD EPYC).", "relaxations with a learned potential, and not DFT, 2 runs (64 to 66 atoms): 6 to 25 s each on one shared H100.", "checks of the proposed structures with the learned potential PET-MAD and D3(BJ), 3 runs (66 atoms): 13 to 86 s each on 8 vCPUs (AMD EPYC, Intel Xeon).", "r²SCAN+rVV10 relaxation in our DFT code, with the learned potential PET-MAD choosing the steps, 9 runs (64 to 66 atoms): 77 to 152 s each on 16 vCPUs (AMD EPYC, Intel Xeon).", "r²SCAN+rVV10 single point in our DFT code, with a search for lower electronic states, 12 runs (64 to 66 atoms): 383 to 767 s each on 16 vCPUs (AMD EPYC, Intel Xeon).", "r²SCAN+rVV10 relaxation of a molecule in our DFT code, with the learned potential PET-MAD choosing the steps, 2 runs (2 atoms): 10 to 25 s each on 8 vCPUs (AMD EPYC).", "r²SCAN+rVV10 single point of a molecule in our DFT code, with a search for lower electronic states, 3 runs (2 atoms): 14 to 25 s each on 8 vCPUs (AMD EPYC).", "search for the step's paths with the learned potential PET-MAD and D3(BJ) (66 atoms): 321 s on 16 vCPUs (AMD EPYC).", "searches for saddles and their ends with a learned potential, and not DFT, 3 runs (66 atoms): 5 to 83 s each on one shared H100.", "r²SCAN+rVV10 search for saddles and their ends in our DFT code, with the learned potential PET-MAD choosing the steps (66 atoms): 1,755 s on 16 vCPUs (AMD EPYC).", "rev-vdW-DF2 single point of a molecule in our DFT code, with a search for lower electronic states (2 atoms): 19 s on 8 vCPUs (AMD EPYC).", "RPBE single point of a molecule in our DFT code, with a search for lower electronic states (2 atoms): 14 s on 8 vCPUs (AMD EPYC).", "rev-vdW-DF2 single point in our DFT code, with a search for lower electronic states (66 atoms): 275 s on 16 vCPUs (AMD EPYC).", "RPBE single point in our DFT code, with a search for lower electronic states (66 atoms): 290 s on 16 vCPUs (AMD EPYC).", "r²SCAN+rVV10 single point in our DFT code, with a search for lower electronic states (66 atoms): 571 s on 32 vCPUs (AMD EPYC).", "rev-vdW-DF2 single points on 3 structures in our DFT code, with a search for lower electronic states (66 atoms): 1,081 s on 16 vCPUs (AMD EPYC).", "RPBE single points on 3 structures in our DFT code, with a search for lower electronic states (66 atoms): 979 s on 16 vCPUs (AMD EPYC).", "r²SCAN+rVV10 single points on 3 structures in our DFT code, with a search for lower electronic states (66 atoms): 1,218 s on 32 vCPUs (AMD EPYC).", "r²SCAN+rVV10 force constants by finite differences in our DFT code, 4 runs (64 to 66 atoms): 659 to 1,342 s each on 16 vCPUs (AMD EPYC).", "r²SCAN+rVV10 force constants by finite differences in our DFT code (2 atoms): 36 s on 8 vCPUs (AMD EPYC)."]}